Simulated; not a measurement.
{"formula": "BaCr10S16", "space_group": "P-1", "property": "surface energy and band edges", "of": {"face": "(0 1 1)", "terminations": ["Ba, with Cr2S2 at 1.10 Å beneath it as cut", "Cr2S2, with 2 S at 0.16 Å beneath it as cut"]}, "method": {"name": "r²SCAN on a slab", "program": "dft"}, "notes": ["The cut breaks 6.8 Ba–S (3.29 to 3.57 Å) and 5.4 Cr–S (2.42 to 2.44 Å) bonds per nm², for the two new faces together.", "The slab's two sides differ, so its energy and stress are their means, and any pair of numbers is in the order of the terminations.", "The slab is bare and stoichiometric. A learned potential (PET-OMat) chose its cut.", "The remaining notes are on the crystal's structure and ground state.", "r²SCAN can choose the wrong magnetic order, or give one to a crystal that really has none."], "caution": "Some of these results are doubtful; see the notes after them.", "structure": {"cell": {"a": 6.909, "b": 9.1, "c": 9.274, "alpha": 71.96, "beta": 68.11, "gamma": 79.05}, "sites": [["Ba", "1a", 0, 0, 0], ["Cr", "1b", 0, 0, 0.5], ["Cr", "1f", 0.5, 0, 0.5], ["Cr", "2i", 0.1604, 0.3161, 0.5208], ["Cr", "2i", 0.1836, 0.5863, 0.8383], ["Cr", "2i", 0.3161, 0.4087, 0.1622], ["Cr", "2i", 0.3405, 0.6829, 0.4775], ["S", "2i", 0.0406, 0.5226, 0.6581], ["S", "2i", 0.1297, 0.8296, 0.325], ["S", "2i", 0.1585, 0.335, 0.0121], ["S", "2i", 0.2104, 0.8479, 0.6554], ["S", "2i", 0.2892, 0.1521, 0.3458], ["S", "2i", 0.338, 0.662, 0.9891], ["S", "2i", 0.3692, 0.1705, 0.675], ["S", "2i", 0.46, 0.4778, 0.3417]], "relaxed_in": "r²SCAN", "starting_structure": "a calculated one from the Materials Project", "slab": {"atoms": 81, "thickness_A": 20.9, "surface_cell": {"a": 6.91, "b": 10.8, "gamma": 99.2}}}, "values": {"mean_surface_energy_J_per_m2": null, "ionisation_energy_eV": null, "electron_affinity_eV": null}, "ground_state": {"method": "r²SCAN", "program": "dft", "energy_above_hull_meV_per_atom": 0, "magnetic_order": "ferrimagnetic"}, "notes_on_the_results": {"notes": ["As cut, the slab has an electric field inside, from a polar cut or from charge that passes between its sides, and it wasn't relaxed. Another termination of this face needn't have one. Such a field tilts a slab's levels, and makes its energy depend on its thickness. So its figures are unreliable, and none is given as a value.", "The remaining notes are on the crystal's structure and ground state.", "Its opposed Cr moments are equal, as in an antiferromagnet, and it counts as ferrimagnetic only because no symmetry relates their sites.", "In its magnetic order, a distortion shifts atoms by up to 0.06 Å, which is averaged out in the structure that is given.", "Without a U, the gap in r²SCAN of a compound with moments on an open d shell can be several times too narrow."], "on_the_method": {"known_error": "None applies, since it gives no value."}}, "run_times": {"this_property": ["The learned potential PET-OMat, first guess at the structure, which DFT may not use (27 atoms): 10 s on 4 vCPUs (AMD EPYC).", "The learned potential PET-OMat, screening and relaxations of candidate slabs, 7 runs: from 10 s (at most 96 atoms) to 3.3 min (at most 200 atoms, 1 face) on 16 vCPUs, summing to 12 min.", "r²SCAN single point, 26 runs (spin-polarised): from 20 s (27 atoms, 3×3×3 k-mesh) to 13 min (27 atoms, 480 k-points) on 16 vCPUs, summing to 91 min.", "r²SCAN single point, 2 runs (243 atoms, 3 k-points, spin-polarised, cell with vacuum): 7.2 to 7.3 min each on 32 vCPUs (AMD EPYC).", "r²SCAN single point, out of memory, 2 runs (243 atoms, 16 k-points, spin-polarised, cell with vacuum): 24 to 25 s each on 16 vCPUs (AMD EPYC).", "r²SCAN relaxation in a fixed cell, 2 runs (spin-polarised, cell with vacuum, 5 steps): 62 s (54 atoms, 6 k-points) and 3.2 min (81 atoms, 12 k-points) on 16 vCPUs (AMD EPYC).", "r²SCAN single point with band energies, 2 runs (spin-polarised): 18 s (27 atoms, 18 k-points, bands at 1 k-point) and 4.9 min (81 atoms, 20 k-points, bands at 17 k-points, cell with vacuum) on 16 vCPUs (AMD EPYC).", "HSE06 single point with band energies (27 atoms, 18 k-points, bands at 5 k-points, spin-polarised): 71 s on 32 vCPUs (AMD EPYC).", "HSE06 single point (54 atoms, 6 k-points, spin-polarised, cell with vacuum): 7.2 min on 16 vCPUs (AMD EPYC).", "Together these used 40 vCPU-hours.", "These runs were for 9 cuts of its faces together."]}}